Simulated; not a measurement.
{"formula": "CaFeTi(PO4)3", "space_group": "R3c", "property": "altermagnetism and spin splitting", "method": {"name": "r²SCAN+U (U = 2.5 eV on Fe and 1.4 eV on Ti)", "program": "dft", "known_error": "Its classing of a given order agreed with a second analysis for all 137 antiferromagnets in our tests, and r²SCAN overstated the largest splitting by 40% in the one metal that we set against photoemission (Yang et al., arXiv:2405.12575)."}, "notes": ["In the calculated order, spins are opposed in all of the Fe–Fe pairs at 6.14 Å and in none at 8.58 Å. The real crystal's pattern can be another.", "A mean splitting is over a k-mesh with points where symmetry allows no splitting, which in our tests made it typically 5% too low, and can hide most of a small one.", "The remaining notes are on the crystal's structure and ground state.", "In our tests on oxides, the gap in r²SCAN with a U missed measured ones by 0.5 eV on average, and was about as often too wide as too narrow.", "r²SCAN+U can choose the wrong magnetic order, or give one to a crystal that really has none."], "values": {"is_altermagnet": true, "largest_spin_moment_within_a_sphere_μB": 4.03, "wave_type": "g", "mean_splitting_in_the_top_1_eV_of_filled_states_eV": 0.006, "mean_splitting_in_the_bottom_1_eV_of_empty_states_eV": 0.003, "largest_splitting_in_those_filled_states_eV": 0.049, "is_clearly_below_other_sorts_of_order": true, "best_other_order_less_best_altermagnet_meV_per_magnetic_atom": 6.1}, "structure": {"cell": {"a": 8.578, "c": 21.729}, "sites": [["Ca", "6a", 0, 0, 0], ["Fe", "6a", 0, 0, 0.145], ["Ti", "6a", 0, 0, 0.3508], ["P", "18b", 0.043, 0.375, 0.4137], ["O", "18b", 0.0099, 0.1995, 0.6891], ["O", "18b", 0.0288, 0.1879, 0.4143], ["O", "18b", 0.1524, 0.4721, 0.4722], ["O", "18b", 0.1631, 0.4791, 0.7487]], "relaxed_in": "r²SCAN+U (U = 2.5 eV on Fe and 1.4 eV on Ti)", "starting_structure": "a calculated one from the Materials Project"}, "ground_state": {"method": "r²SCAN+U", "program": "dft", "energy_above_hull_meV_per_atom": 0, "magnetic_order": "antiferromagnetic"}, "notes_on_the_results": {"notes": ["It is an altermagnet, of g-wave type. No translation or inversion takes one spin's atoms to the other's, but a glide reflection does. So the two spins' bands are split, with a sign that changes across four surfaces through Γ. Of the orders that were searched, the best that isn't an altermagnet lies 6.1 meV per Fe higher. That compares the best order of each sort on the structure and k-points of the search's rougher runs, and so leaves out what each gains by relaxing. An order that alternates from cell to cell is no altermagnet. For each of the 3 distinct ways to double the cell, the one that is most like this order was also run, with no atom moved from this order's own relaxed structure. The lowest of those, which alternates across the (012) planes, lies 6.1 meV per Fe higher. The energy that is given for the best other order counts the lowest of the doubled cells too.", "The splittings leave out spin–orbit coupling, and are between each band and the same band of the other spin at its k-point. The largest splitting found in the top 1 eV of the filled states is 0.049 eV, between −0.69 and −0.64 eV from the valence top, at a point near k = (0.2, 0.4, 0.4). Bands are paired in order of energy, which understates a splitting where they cross. Here k is in the reciprocal axes of the conventional cell."]}, "run_times": {"this_property": ["r²SCAN+U single point, 4 runs (spin-polarised): from 29 s (36 atoms, 4×4×4 k-mesh) to 2.2 min (72 atoms, 32 k-points) on 16 vCPUs (AMD EPYC), summing to 5.6 min."]}}